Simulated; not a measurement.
{"formula": "Ba2CuWO6", "space_group": "I4/mmm", "property": "band gap and magnetic moments under pressure", "method": {"name": "r²SCAN, from cells of slightly less and more volume with the shape and atoms relaxed, at 0 K", "program": "dft", "known_error": "In our tests of r²SCAN on nine mostly stiff crystals without moments, the gap's dE/d ln V was on average 1.0 eV from the measured one and its dE/dP 7 meV per GPa, though a soft crystal's error per GPa can be many times that, and those tests say nothing of a magnet's slopes."}, "notes": ["The slopes leave out spin–orbit coupling, which can change them.", "The remaining notes are on the crystal's structure and ground state.", "A measured crystal that otherwise matches it is reported with a distortion to a lower symmetry, which the calculated one lacks.", "r²SCAN can choose the wrong magnetic order, or give one to a crystal that really has none."], "caution": "The crystal's structure or ground state is in some doubt; see the notes after the results.", "structure": {"cell": {"a": 5.543, "c": 8.779}, "sites": [["Ba", "4d", 0, 0.5, 0.25], ["Cu", "2a", 0, 0, 0], ["W", "2b", 0, 0, 0.5], ["O", "4e", 0, 0, 0.2821], ["O", "8h", 0.2536, 0.2536, 0]], "relaxed_in": "r²SCAN", "starting_structure": "a calculated one from the Materials Project"}, "values": {"gap_slope_with_pressure_meV_per_GPa": -29.9, "gap_slope_with_log_volume_eV": 3.59, "least_direct_gap_slope_with_log_volume_eV": 3.0, "log_moment_slope_with_log_volume": 0.02, "hydrostatic_bulk_modulus_GPa": 120}, "ground_state": {"method": "r²SCAN", "program": "dft", "energy_above_hull_meV_per_atom": 12, "band_gap_eV": 1.38, "band_gap_with_spin_orbit_eV": 1.37, "magnetic_order": "antiferromagnetic"}, "notes_on_the_results": {"notes": ["With 2% less and more volume (steps of 0.02 in ln V), and the shape and atoms relaxed, in the same magnetic order, the pressure changes by +2.54 and −2.26 GPa, which is a bulk modulus of 120 GPa. Each 1% of volume changes a by 0.16% and c by 0.68%.", "The r²SCAN gap changes by −77 meV when squeezed and by +67 meV when stretched, so dE/d ln V is 3.59 eV and dE/dP is −29.9 meV per GPa.", "The least direct gap changes by −65 meV when squeezed and by +55 meV when stretched, so its dE/d ln V is 3.00 eV and its dE/dP is −25.0 meV per GPa.", "The integral of the spin density's size, which is 0.10 μB per atom, changes by −0.05% when squeezed and by +0.03% when stretched, so d ln m/d ln V is 0.02.", "The remaining notes are on the crystal's structure and ground state.", "Without a U, the gap in r²SCAN of a compound with moments on an open d shell can be several times too narrow."]}, "run_times": {"this_property": ["r²SCAN relaxation in a fixed cell, 7 runs (20 atoms, 192 k-points, spin-polarised): from 25 s (2 steps) to 55 s (4 steps) on 16 vCPUs (AMD EPYC), summing to 4.6 min.", "r²SCAN single point with band energies, 3 runs (20 atoms, 192 k-points, bands at 43 k-points, spin-polarised): 21 to 26 s each on 16 vCPUs (AMD EPYC), summing to 71 s.", "Together these used 93 vCPU-minutes."]}}